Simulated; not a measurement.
{"formula": "Li2CdUS4", "space_group": "P2/m", "property": "refractive index and optical absorption", "method": {"name": "r²SCAN by independent particles, moved to HSE06's gap, without excitons, local fields, phonons or spin–orbit coupling", "program": "dft", "known_error": "We have no test on magnets, and in our tests on 54 other crystals with direct gaps over 1.2 eV, it missed the refractive index measured below the gap by 3% on average."}, "notes": ["Spin–orbit coupling, which is left out, splits a partly filled f shell, and may change the gap and this spectrum markedly.", "The onsets share the error of HSE06's gap. We have no test on such magnets, and in our tests on four magnetic dioxides of actinides HSE06 missed the measured gap by 0.3 eV on average.", "Coordinates of k are in the reciprocal axes of the conventional cell.", "The remaining notes are on the crystal's structure and ground state.", "A partly filled 5f shell has several states in r²SCAN, and a calculation can end in one that is up to 0.1 eV per atom above the lowest, with another gap and another ranking of the magnetic orders.", "The ground state's moments on uranium are the spins alone, without the orbital moments that spin–orbit coupling brings. The real moments on uranium, and their order, may be quite different, or they may vanish.", "r²SCAN puts the filled 5f levels of uranium too high and the empty ones too low, so the real gap may be much wider than r²SCAN's.", "r²SCAN can choose the wrong magnetic order, or give one to a crystal that really has none."], "caution": "Some of these results are doubtful; see the notes after them.", "values": {"refractive_index_at_long_wavelengths": 2.37, "electronic_permittivity": 5.62, "refractive_index_at_589_nm": 2.52, "refractive_index_at_589_nm_by_polarisation": {"at 36° from c": 2.35, "at 17° from a": 2.5, "along b": 2.7}, "birefringence_at_long_wavelengths": 0.214, "birefringence_at_589_nm": 0.35, "abbe_number": null, "onset_of_direct_absorption_at_1_per_μm_eV": 2.65, "onset_above_band_gap_eV": 0.34, "onset_of_direct_absorption_at_10_per_μm_eV": 2.91, "direct_absorption_at_589_nm_per_μm": 0, "efficiency_of_an_ideal_solar_cell_0.5_μm_thick_by_direct_absorption_percent": 9.0}, "structure": {"cell": {"a": 6.556, "b": 3.935, "c": 6.587, "beta": 109.37}, "sites": [["Li", "1a", 0, 0, 0], ["Li", "1e", 0.5, 0.5, 0], ["Cd", "1f", 0, 0.5, 0.5], ["U", "1g", 0.5, 0, 0.5], ["S", "2m", 0.249, 0, 0.7461], ["S", "2n", 0.2562, 0.5, 0.2427]], "relaxed_in": "r²SCAN", "starting_structure": "a calculated one from the Alexandria database"}, "ground_state": {"method": "r²SCAN", "program": "dft", "energy_above_hull_meV_per_atom": 31, "magnetic_order": "ferromagnetic", "kind_of_order_is_decided_in_this_method": false}, "notes_on_the_results": {"notes": ["Every transition is moved up by 1.73 eV, which makes the least direct gap 2.38 eV, as in HSE06. The band gap in HSE06 is 2.31 eV, and without phonons nothing is absorbed between the two.", "The transition across r²SCAN's least direct gap, at the zone-boundary point k = (0.5, 0, −0.5), is forbidden or nearly so: its Kane energy 2|p|²/m is under 0.01 eV. The first transition at that point whose mean Kane energy is 1 eV or more lies 3.04 eV higher.", "Some polarisation reaches 1 per μm at 2.58 eV, and at 2.77 eV all of them do, a spread of 0.19 eV. The first polarisation lies along b and the last nearly perpendicular to the ab plane, 90° apart.", "Up to 9 eV, the mean ε₂, smoothed by 0.1 eV, has peaks of 3.5 at 3.1 eV and 7.1 at 7.0 eV.", "The mean index rises by 0.1962 from 656 to 486 nm, for an Abbe number of 7.7, which doesn't count, since the crystal absorbs at or near those wavelengths.", "Sunlight (AM1.5G) offers 8.8 mA/cm² above the band gap of 2.31 eV, of which a film 500 nm thick on a mirror, with no reflection at its front, absorbs 4.9 by direct transitions. With only the radiative loss of a perfect absorber with that gap, a film's efficiency would be 9.0%. That is as uncertain as the absorption near the edge.", "The shift exceeds the gap that it corrects, so the strength of the absorption near the edge is uncertain. Where that absorption is strong, the index is uncertain too, even at long wavelengths. In a magnet one shift for all transitions is crude, and those within an ion's own shell, which colour many such crystals, are missing. With uranium, spin–orbit coupling could lower the edge by anything from almost nothing to about 1.2 eV, and no value from this spectrum is corrected for that. If p, d or f levels of uranium form a band edge, spin–orbit coupling mixes them, which can brighten a weak or forbidden transition, though not one that parity forbids, and can shrink the spread between polarisations. r²SCAN misplaces the f levels of uranium, so the transitions from or to them are unreliable.", "The remaining notes are on the crystal's structure and ground state.", "The magnetic order is undecided, since the lowest states are too close to rank with confidence.", "The gap depends on the order: in r²SCAN and on the same k-points, another state, with opposed spins and no net moment, has a gap that is 0.12 eV wider.", "The magnetic order is in doubt, since the runs that ranked the orders may have filled the orbitals differently."]}, "run_times": {"this_property": ["HSE06 single point with band energies, 2 runs (8 atoms, 48 k-points, bands at 5 k-points, spin-polarised): 2.6 to 13 min each on 16 vCPUs (Intel Xeon).", "PBEsol+U single point, 3 runs (8 atoms, 18 k-points, spin-polarised): 6 to 25 s each on 4 vCPUs (Intel Xeon), summing to 39 s.", "PBEsol+U search for the lowest filling of the orbitals (8 atoms, 18 k-points, spin-polarised, light settings): 2.1 min on 4 vCPUs (Intel Xeon).", "r²SCAN single point with independent-particle optics, 2 runs (8 atoms, 240 k-points, spin-polarised): 2.3 min (1 k-point for the optics, 24 empty bands) and 3.8 min (44 empty bands, k·p interpolation between the k-points) on 16 vCPUs (Intel Xeon).", "Together these used 6.0 vCPU-hours."]}}